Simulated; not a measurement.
{"formula": "Pb2IrBr8", "space_group": "P-1", "property": "magnetic ground state among collinear orders", "method": {"name": "r²SCAN+rVV10", "program": "The DFT code, and the DFT code for spin–orbit coupling, in r²SCAN's locally collinear form", "known_error": "On insulators without a U in our tests, it told rightly whether a magnet has a net moment or is an antiferromagnet in 124 of 135, missed measured ordered moments by 0.4 μB on average, and gave an order to 9 of 22 that really have none. Its competing phases and elements may have used any of our builds. Put on one zero, their energies agreed within 0.13 meV per atom in nine of ten, but about one magnetic run in fifty ended in another state."}, "notes": ["The moments are spins alone, and a site's is that within a sphere whose radius is about 0.4 of its atom's shortest bond.", "A label such as Br1 counts that element's sites, in the structure's order.", "The values with spin–orbit coupling rest on a further run, with no atom moved and the spins started along c. All the others leave it out.", "The ground state's two gaps alone don't show whether spin–orbit coupling has inverted the bands.", "Without spin–orbit coupling, the gap in r²SCAN+rVV10 of a compound of Pb, Bi or Po can be far wider than the real one, as it is in PbTe and Bi₂Te₃."], "caution": "Some of these results are doubtful; see the notes after them.", "values": {"magnetic_order": "antiferromagnetic", "kind_of_order_is_decided_in_this_method": true, "net_moment_μB_per_formula_unit": 0.0, "site_moments_μB": {"Ir": [0.26, -0.26], "Br1": [0.04, -0.04], "Br3": [0.03, -0.03]}, "with_spin_orbit": {"sizes_of_spin_moments_μB": {"Ir": 0.02}}, "without_it_on_the_same_k_points": {"sizes_of_spin_moments_μB": {"Ir": 0.27}}, "list_of_orders_from_another_structure_or_filling": [{"order": "the ground state's order (spins opposed in all of the Ir–Ir pairs at 6.72 Å, all at 7.40 Å and half at 7.73 Å)", "energy_meV_per_magnetic_atom": -3.1}, {"order": "spins opposed in all of the Ir–Ir pairs at 6.72 Å, none at 7.40 Å and half at 7.73 Å", "energy_meV_per_magnetic_atom": -2.5}, {"order": "parallel spins", "energy_meV_per_magnetic_atom": 0}, {"order": "spins opposed in none of the Ir–Ir pairs at 6.72 Å, none at 7.40 Å and all at 7.73 Å", "energy_meV_per_magnetic_atom": 1.9}]}, "structure": {"cell": {"a": 6.893, "b": 7.39, "c": 7.748, "alpha": 86.61, "beta": 64.8, "gamma": 87.96}, "sites": [["Pb", "2i", 0.2113, 0.5384, 0.7386], ["Ir", "1a", 0, 0, 0], ["Br", "2i", 0.18, 0.9267, 0.6549], ["Br", "2i", 0.182, 0.7456, 0.0949], ["Br", "2i", 0.2986, 0.2028, 0.9486], ["Br", "2i", 0.3381, 0.4074, 0.3669]], "relaxed_in": "r²SCAN+rVV10", "starting_structure": "a calculated one from the Alexandria database"}, "ground_state": {"method": "r²SCAN+rVV10", "program": "The DFT code, and the DFT code for spin–orbit coupling, in r²SCAN's locally collinear form", "energy_above_hull_meV_per_atom": 61}, "notes_on_the_results": {"notes": ["By their coarse meshes of k-points, the list's energies can be several meV off.", "The runs in the list of orders had another structure, spin state or filling of the orbitals than the ground state, so their energies don't measure the coupling of its spins.", "The crystal's relaxation began in space group C2/m with 11 atoms in the primitive cell, and didn't keep that symmetry.", "Spins are opposed in all of the Ir–Ir pairs at 6.89 Å and in all at 7.39 Å. The spins form alternating (110) layers, 4.8 Å apart.", "This is the lowest state found from seven collinear starts. The list's distances and energies, per Ir, are from rougher runs with fewer k-points, on the structure to which parallel spins first relaxed. With the two compared states relaxed and with the full k-points, this state lies 2.9 meV per Ir below parallel spins. The list leaves out further states, from +7.3 up.", "Parallel spins gain 123 meV per Ir by a distortion that changes the crystal's symmetry, to which an opposed order led, and the comparison allows for that.", "In a run with spin–orbit coupling, the spin density nearly cancels within each atom and over the cell, but it doesn't vanish. The magnetic orders were compared without the coupling, which can change which is lowest.", "The two runs' gaps are 0.25 eV with the coupling and 0.12 eV without it. The gap with the coupling is given as it stands, so its difference from the ground state's own gap includes the change of PAW data. The spins' common axis was held where it started, and another may be lower in energy.", "With spin–orbit coupling, Ir's spin density can point many ways within each atom, and r²SCAN has no unique form for that. The run with it takes the locally collinear form, which follows the spin's direction at each point. The gap and Ir's spin can depend strongly on that choice, and on the code. The projected form, which is the DFT code's default and takes only the spin along one axis, tends to give narrower gaps, and the multicollinear form wider ones. None is known to be the most accurate.", "The integral of the spin density's size, whatever its direction, is 0.92 μB per formula unit with the coupling and 0.77 without it."]}}